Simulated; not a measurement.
{"title": "Selective deposition: the packing of a layer of hexyne [3-hexyne] on TiN(111), with a full layer of O in the places of the next N, and H on one O in three", "series": [{"series": "Selective deposition: a layer of hexyne [3-hexyne] on each surface", "what_changes": "the surface"}, {"series": "Selective deposition: a layer of each inhibitor on TiN(111), with a full layer of O in the places of the next N, and H on one O in three", "what_changes": "the inhibitor"}], "layer": "a layer of C₆H₁₁ from hexyne, held by C–O bonds, in place of some of the face's H", "equation": "hexyne + H* → C₆H₁₁*", "notation": "A star marks what is bound to the surface.", "method": {"slab": "The slab was cut from the bulk crystal, with 7 atomic layers, of which 4 are Ti. The lowest 3 are held at the bulk's places. A held layer of O covers its back. Its pattern was then repeated in a wider cell. For this record DFT relaxed all but the 84 held atoms of the slab's 196 (Ti₈₄N₆₃H₇O₄₂), in a periodic cell of 13.69 by 13.69 Å at 120° (1.62 nm²) that is 30 Å high.", "dft": "Plane-wave PAW DFT, with a cutoff of 540 eV (around which the plane waves fade out), a 2×2 mesh of k-points shifted from Γ by 0.5 and 0.5 of a step, Gaussian smearing of 0.2 eV and a dipole correction. Each gas is one molecule in a box, at the same cutoff. Structures were converged on r²SCAN+rVV10's own forces, nearly always to 0.04 eV/Å, and to 0.1 unless a doubt says otherwise, by our optimiser, in which a learned potential only chooses the next point. Each energy is then a single point with a search for lower electronic states, magnetic ones included. The values in optB88-vdW, rev-vdW-DF2 and RPBE are such single points on r²SCAN+rVV10's structures, and not those methods' own minima or saddles. RPBE has no dispersion term, so can put a state that dispersion binds, as it does a large adsorbed molecule, far too high.", "form": "Its form is the product of a first reaction on the clean face: addition of the face's O–H across its C≡C bond.", "search": "Molecules were added one at a time, from 477 starts in all, which the potential PET-MAD (PET-MAD-S 1.6, learned from r²SCAN without spin), with D3(BJ) added, relaxed and ranked. In that search each took the lowest site that was left, and the earlier ones kept theirs, though DFT may have preferred other sites at each coverage. The best were also annealed from 450 K with a second learned potential. At each listed coverage DFT took a few steps from the best few of each search, and relaxed the lowest. A lower packing may exist.", "lower_forms": "In r²SCAN+rVV10, the search for a molecule's loss from this layer found the cell with 5 molecules 0.14 eV lower. DFT relaxed each such form, in which molecules or protons have moved. The energies below are the lowest forms', but the structures, their other properties and the run times are the first search's."}, "known_errors": ["This method's transition states missed our check against measurements: r²SCAN+rVV10 put 18 of 19, mostly of small molecules on silicon and metals, lower against the gas than experiments do, and was off by 0.38 eV on average (76% of their mean size, or 3.7 decades in a rate at 250 °C), and rev-vdW-DF2 by 0.30 eV (59%). A second check judged r²SCAN+rVV10's mean errors by pass marks that we fixed beforehand. Its measurements are mostly of small molecules, and its desorptions mostly of weakly bound ones, near 200 K. The 55 free-energy barriers to desorption from metals were 22% off, mostly too high, which passes, but is no better than guessing one value for all (rev-vdW-DF2 was 30% off, mostly too low, and misses). Without Au and Ag r²SCAN+rVV10's error is 32%, which would miss. The 31 on bare oxides and graphite were 18% off, which passes (rev-vdW-DF2 was 29% off, and misses). The 20 prefactors of desorption were 1.5 decades off, mostly too high, which only just passes, but is no better than guessing one value for all. The 16 free-energy barriers to a first reaction on metals were 26% off, mostly too low, which misses (rev-vdW-DF2 was 26% off, mostly too low, and misses). The 14 free-energy barriers to a layer's decomposition on metals were 51% off, mostly too high, which misses, and is no better than guessing one value for all (rev-vdW-DF2 was 50% off, and misses). The worst was four times too high, in a perfect layer that left its fragments no free site, and 3 more layers gave no value. The 10 chances that a precursor reacts at a collision were 4.2 decades off, too high in 8, which misses, and is no better than guessing one value for all (rev-vdW-DF2 was 4.0 decades off, too high in 8, and misses). About half of those references are our estimates from the dose that saturates a face, whereas the calculation is for its best site. The 12 chances that H₂ or CH₄ reacts at a collision with a metal were 1.6 decades off, too high in 12, which passes (rev-vdW-DF2 was 1.0 decades off, too high in 10, and passes). The 43 full layers' densities were 27% off, which misses. On metals the outcome was right for 42 of 43 molecules that react on heating, and 18 of 27 that leave whole, which misses. Another 5 of its slowest cases hadn't ended. No rate was checked for a precursor of Mo, Ru or Hf, on a native oxide, or for any precursor on a layer.", "Of 30 random early layers that were searched again, twice as hard and from another seed, 28 (nine on conductors) were compared in r²SCAN+rVV10, as the other two had since been given another form. The full layer's count changed in 10 (36%), by one molecule in seven and by two in three, so its density is rough. At the same coverage the mean energy of adding moved by 0.05 eV on average (4% of its mean size), either way. The first molecule's moved by over 0.1 eV in five, and by 0.69 eV (32%) at most.", "The full, ordered layer is an idealised ending.", "Every molecule takes one form, that of the first on the clean face, and counts only if it lies about as close to the face as that. Later reactions, such as further bonds to the face or cross-links, are left out, as are the barriers to adding each molecule. The cell holds a whole number of molecules, so the density comes in steps of 0.62 per nm². A real layer has disorder and gaps that so small a cell can't show.", "Energies are electronic ones, extrapolated to no smearing, with no zero-point, thermal or entropy terms and no spin–orbit coupling. They hold for this slab and coverage, and the slab's size wasn't varied for this case.", "These are calculated steps on ideal slabs, and no forecast of whether or where a film grows, even where the methods agree. A rule that we built on such steps called 22 of 50 published cases of selective deposition rightly (44%), where always saying “no selectivity” gets 25.", "Our oxidised TiN ends in a closed, ordered layer, in which each O is bonded to three Ti, with no terminal OH or open Ti. In r²SCAN+rVV10 at 250 °C, eight inhibitors reacted 3 to 26 decades more slowly on it than on our amorphous TiO₂, so a real, disordered oxide on TiN may be far more reactive."], "coverages": {"about": "An energy of adding is the equation's, for each molecule that was added since the row before, and is negative where that is favourable. Heights are those of each molecule's top atom above the clean face's four highest heavy atoms. The hidden share and the widest opening (a circle's diameter) are of the molecules' van der Waals spheres, seen from straight above. The spacing is the mean distance to the nearest molecule's foot. Charges are Bader's, for each molecule's largest fragment. All but the energies are r²SCAN+rVV10's.", "in_order": [{"molecules": 0, "per_nm2": 0.0, "protons_on_the_face": {"O–H": 7}, "dipole_e_Å": 2.15, "work_function_eV": 3.52}, {"molecules": 1, "per_nm2": 0.6, "energy_of_adding_eV": {"r²SCAN+rVV10": -1.43, "rev-vdW-DF2": -1.33, "optB88-vdW": -1.47, "RPBE": -0.21}, "bonds_to_the_face": {"C–O": {"for_each_molecule": 1.0, "mean_Å": 1.41}}, "heights_Å": [5.2], "spacing_Å": 13.7, "hidden_share": 0.21, "widest_opening_Å": 8.8, "charge_e": 0.61, "protons_on_the_face": {"O–H": 6}, "dipole_e_Å": 2.19, "work_function_eV": 3.48}, {"molecules": 2, "per_nm2": 1.2, "bonds_to_the_face": {"C–O": {"for_each_molecule": 1.0, "mean_Å": 1.41}}, "heights_Å": [4.9, 5.1], "spacing_Å": 4.9, "hidden_share": 0.41, "widest_opening_Å": 6.5, "charge_e": 0.61, "protons_on_the_face": {"O–H": 5}, "dipole_e_Å": 2.21, "work_function_eV": 3.46}, {"molecules": 3, "per_nm2": 1.8, "bonds_to_the_face": {"C–O": {"for_each_molecule": 1.0, "mean_Å": 1.41}}, "heights_Å": [4.8, 5.1, 5.1], "spacing_Å": 5.0, "hidden_share": 0.61, "widest_opening_Å": 5.1, "charge_e": 0.62, "protons_on_the_face": {"O–H": 4}, "dipole_e_Å": 2.21, "work_function_eV": 3.45}, {"molecules": 4, "per_nm2": 2.5, "bonds_to_the_face": {"C–O": {"for_each_molecule": 1.0, "mean_Å": 1.41}}, "heights_Å": [4.7, 5.1, 5.1, 5.2], "spacing_Å": 5.2, "hidden_share": 0.81, "widest_opening_Å": 2.2, "charge_e": 0.61, "protons_on_the_face": {"O–H": 3}, "dipole_e_Å": 2.2, "work_function_eV": 3.46}, {"molecules": 5, "per_nm2": 3.1, "is": "the full layer", "energy_of_adding": "In r²SCAN+rVV10 it's -1.08 eV between the first search's packings, and -1.22 between the lowest forms found. What lowered one of the two cells may lower the other too, so it probably lies between those.", "bonds_to_the_face": {"C–O": {"for_each_molecule": 1.0, "mean_Å": 1.41}}, "heights_Å": [4.7, 5.2, 5.5, 5.6, 5.6], "spacing_Å": 5.2, "hidden_share": 0.93, "widest_opening_Å": 1.5, "charge_e": 0.61, "protons_on_the_face": {"O–H": 2}, "dipole_e_Å": 2.17, "work_function_eV": 3.5}, {"molecules": 6, "per_nm2": 3.7, "is": "one more than the full layer", "energy_of_adding": "In r²SCAN+rVV10 it's -0.02 eV between the first search's packings, and +0.12 between the lowest forms found. What lowered one of the two cells may lower the other too, so it probably lies between those.", "bonds_to_the_face": {"C–O": {"for_each_molecule": 1.0, "mean_Å": 1.42}}, "heights_Å": [4.2, 4.8, 5.4, 5.6, 5.6, 5.8], "spacing_Å": 3.6, "hidden_share": 0.97, "widest_opening_Å": 1.1, "charge_e": 0.61, "protons_on_the_face": {"O–H": 1}, "dipole_e_Å": 2.2, "work_function_eV": 3.47}]}, "full_layer": {"criterion": "By our own criterion the layer is full once further molecules would each gain over 0.5 eV less than the first, on average. That is the least limit that we use.", "molecules": 5, "per_nm2": 3.1, "count_by_each_method_among_the_listed_coverages": {"r²SCAN+rVV10": 5, "rev-vdW-DF2": 5, "optB88-vdW": 5, "RPBE": 4}}, "values": [{"quantity": "the energy of adding the first molecule", "eV": {"r²SCAN+rVV10": -1.43, "rev-vdW-DF2": -1.33, "optB88-vdW": -1.47, "RPBE": -0.21}, "agreement": "The slab's 3 methods with dispersion agree on the sign, and span 0.14 eV, or 10% of r²SCAN+rVV10's value. RPBE, without dispersion, has the same sign as r²SCAN+rVV10."}, {"quantity": "the mean energy of adding a molecule, up to the full layer", "eV": {"r²SCAN+rVV10": -1.49, "rev-vdW-DF2": -1.38, "optB88-vdW": -1.57, "RPBE": 0.13}, "agreement": "The slab's 3 methods with dispersion agree on the sign, and span 0.19 eV, or 13% of r²SCAN+rVV10's value. RPBE, without dispersion, has the opposite sign to r²SCAN+rVV10."}], "notes": ["On a 3×3 mesh of k-points, r²SCAN+rVV10 moves the first molecule's energy by +0.01 eV (1%).", "On a 3×3 mesh of k-points, r²SCAN+rVV10 moves the full layer's mean energy by +0.01 eV (0%)."], "structure": {"about": "The full layer as r²SCAN+rVV10 relaxed it, in Å, without the hydrogens on carbon. The vacuum lies along +z.", "cell_in_the_plane": [[13.69, 0.0], [-6.84, 11.85]], "molecules": ["C 0.40 8.82 18.01; C -0.98 9.33 17.58; C -1.00 10.69 16.95; C -1.08 11.83 17.64; C -1.18 11.91 19.14; C 0.15 12.02 19.90", "C 2.52 4.24 18.13; C 3.11 2.93 17.61; C 2.11 2.07 16.91; C 1.37 1.14 17.52; C 1.48 0.71 18.95; C 1.97 -0.75 19.01", "C -1.52 3.40 18.17; C -0.95 4.71 17.61; C -1.92 5.62 16.92; C -2.71 6.48 17.57; C -2.78 6.61 19.06; C -4.07 7.30 19.49", "C 3.40 11.53 18.03; C 4.78 11.03 17.59; C 4.78 9.68 16.92; C 4.70 8.54 17.60; C 4.62 8.47 19.10; C 5.99 8.47 19.78", "C 8.84 3.61 18.50; C 7.77 2.99 17.61; C 6.88 3.98 16.93; C 6.11 4.86 17.57; C 5.99 5.05 19.06; C 5.74 3.84 19.96"], "atoms_of_the_face_that_they_are_bonded_to": "O 4.87 9.66 15.51; O -0.95 10.71 15.54; O -1.92 5.60 15.51; O 1.97 2.27 15.52; O 6.87 3.94 15.51"}, "run_times": ["search for a layer's packing with the learned potential PET-MAD and D3(BJ), 7 runs (213 to 315 atoms): 454 to 1,407 s each on 32 vCPUs (AMD EPYC, Intel Xeon).", "r²SCAN+rVV10 relaxation, with the learned potential PET-MAD choosing the steps, 3 runs (196 to 260 atoms): 126 to 614 s each on 16 vCPUs (AMD EPYC, Intel Xeon).", "r²SCAN+rVV10 single point, with a search for lower electronic states, 5 runs (196 to 260 atoms): 1,653 to 3,628 s each on 16 vCPUs (AMD EPYC, Intel Xeon).", "anneals by molecular dynamics, and relaxations with a learned potential, and not DFT, 6 runs (212 to 292 atoms): 145 to 198 s each on one shared H100.", "r²SCAN+rVV10 start of a relaxation, with the learned potential PET-MAD choosing the steps, 20 runs (212 to 260 atoms): 299 to 1,693 s each on 16 vCPUs (AMD EPYC, Intel Xeon).", "a run of the DFT code that needed more memory, 5 runs (212 to 244 atoms): 406 to 2,656 s each on 16 vCPUs (AMD EPYC, Intel Xeon).", "r²SCAN+rVV10 single point, with a search for lower electronic states, 6 runs (196 to 292 atoms): 921 to 4,535 s each on 32 vCPUs (AMD EPYC, Intel Xeon).", "r²SCAN+rVV10 start of a relaxation, with the learned potential PET-MAD choosing the steps, 10 runs (276 to 292 atoms): 166 to 625 s each on 32 vCPUs (AMD EPYC, Intel Xeon).", "r²SCAN+rVV10 relaxation of a molecule in the DFT code, with the learned potential PET-MAD choosing the steps (16 atoms): 64 s on 8 vCPUs (AMD EPYC).", "r²SCAN+rVV10 single point of a molecule in the DFT code, with a search for lower electronic states (16 atoms): 82 s on 8 vCPUs (AMD EPYC).", "search for a layer's weakest molecule with the learned potential PET-MAD and D3(BJ) (281 atoms): 145 s on 16 vCPUs (AMD EPYC).", "rev-vdW-DF2 single point, with a search for lower electronic states, 6 runs (196 to 260 atoms): 1,023 to 2,358 s each on 16 vCPUs (AMD EPYC, Intel Xeon).", "optB88-vdW single point, with a search for lower electronic states, 5 runs (196 to 260 atoms): 970 to 2,346 s each on 16 vCPUs (AMD EPYC, Intel Xeon).", "RPBE single point, with a search for lower electronic states, 4 runs (196 to 260 atoms): 1,088 to 3,443 s each on 16 vCPUs (AMD EPYC, Intel Xeon).", "RPBE single point, with a search for lower electronic states, 4 runs (212 to 292 atoms): 536 to 1,505 s each on 32 vCPUs (AMD EPYC, Intel Xeon).", "optB88-vdW single point, with a search for lower electronic states, 3 runs (228 to 292 atoms): 488 to 2,719 s each on 32 vCPUs (AMD EPYC, Intel Xeon).", "rev-vdW-DF2 single point, with a search for lower electronic states, 2 runs (276 to 292 atoms): 646 to 801 s each on 32 vCPUs (AMD EPYC).", "rev-vdW-DF2 single point of a molecule in the DFT code, with a search for lower electronic states (16 atoms): 60 s on 8 vCPUs (AMD EPYC).", "optB88-vdW single point of a molecule in the DFT code, with a search for lower electronic states (16 atoms): 50 s on 8 vCPUs (AMD EPYC).", "RPBE single point of a molecule in the DFT code, with a search for lower electronic states (16 atoms): 29 s on 8 vCPUs (Intel Xeon).", "a run of the DFT code that needed more memory (212 atoms): 1,475 s on 32 vCPUs (Intel Xeon).", "r²SCAN+rVV10 single point, with a search for lower electronic states (212 atoms): 996 s on 60 vCPUs (AMD EPYC)."]}